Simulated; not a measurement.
{"formula": "KAgMgS2", "space_group": "P2/c", "property": "relaxed structure and formation energy", "method": {"name": "r²SCAN+rVV10", "program": "dft"}, "notes": ["A learned potential took the relaxation's first steps, and DFT finished it. No distortion of lower symmetry was looked for, except any that an order of spins or orbitals brings, so the crystal may be unstable against one.", "The hull is built from a list of measured and predicted phases of these elements, in the same method. Most of those were relaxed by a learned potential and then loosely by DFT, which in a few left the potential's cell as it was.", "In our tests the cohesive energies of 22 transition metals missed by 0.4 eV per atom on average, and a compound carries its elements' errors in proportion.", "The formation energy is relative to bcc K, fcc Ag, hcp Mg and orthorhombic S₈.", "Our list of phases has no other structure of this formula, so none was compared.", "r²SCAN+rVV10 puts Cu's and Ag's filled d levels too high, so such a compound's gap is typically 0.6 to 1.1 eV too narrow, and can close."], "structure": {"cell": {"a": 7.188, "b": 5.886, "c": 6.139, "beta": 109.46}, "sites": [["K", "2e", 0, 0.2646, 0.25], ["Ag", "2b", 0.5, 0.5, 0], ["Mg", "2f", 0.5, 0.9982, 0.25], ["S", "4g", 0.2726, 0.1975, 0.9118]], "relaxed_in": "r²SCAN+rVV10", "before_relaxation": {"source": "a calculated one from the Alexandria database", "space_group": "P2/c", "cell": {"a": 7.194, "b": 5.909, "c": 6.423, "beta": 105.77}, "sites": [["K", "2e", 0, 0.2612, 0.25], ["Ag", "2b", 0.5, 0.5, 0], ["Mg", "2f", 0.5, 0.9958, 0.25], ["S", "4g", 0.2788, 0.1926, 0.9344]]}}, "values": {"formation_energy_eV_per_atom": -1.127, "energy_above_hull_meV_per_atom": 34, "cohesive_energy_eV_per_atom": 3.54, "band_gap_eV": 2.61, "gap_is_direct": false, "least_direct_gap_eV": 2.63, "density_g_per_cm3": 3.19, "volume_Å3_per_atom": 24.49, "magnetic_order": "none", "dimensions_of_bonding": 3, "is_polar": false, "nearest_neighbours_Å": {"Ag–S": 2.35, "Mg–S": 2.46, "K–S": 3.31}, "neighbours": {"K": "8 S at 3.31 to 3.90 Å and 2 Ag at 3.68 Å [distorted KS₈ cube]", "Ag": "2 S at 2.35 Å (180° apart) and 2 Ag at 3.07 Å", "Mg": "4 S (2 at 2.46 and 2 at 2.47 Å) [MgS₄ tetrahedron, angles 103 to 124°]", "S": "1 Ag at 2.35 Å, 2 Mg at 2.46 and 2.47 Å and 4 K at 3.31 to 3.90 Å"}, "shortest_distances_of_other_pairs_Å": {"Mg–Mg": 3.07, "Ag–Mg": 3.31, "K–Mg": 3.92}, "lowest_mixture_of_other_formulas": [{"formula": "K2Ag4S3", "space_group": "C2/m", "share_of_atoms": 0.45, "formation_energy_eV_per_atom": -0.602, "structure_is_from": "the Materials Project"}, {"formula": "MgS", "space_group": "Fm-3m", "share_of_atoms": 0.3, "formation_energy_eV_per_atom": -1.699, "structure_is_from": "the Materials Project"}, {"formula": "K2MgS2", "space_group": "Ibam", "share_of_atoms": 0.25, "formation_energy_eV_per_atom": -1.523, "structure_is_by_analogy": true}], "energy_above_that_mixture_meV_per_atom": 34}, "notes_on_the_results": {"notes": ["Through its 4 S, Mg shares edges with 2 Mg. That count leaves out K and Ag.", "No moments survive from a start with parallel spins.", "The band gap is indirect, from Γ to a point near k = (0, 0.07, 0). At their nearest, the two edges' k-points lie 0.08 Å⁻¹ apart. The least direct gap lies at Γ. Here k is in the reciprocal axes of the conventional cell."], "on_the_method": {"known_error": "On compounds with a large volume per atom in our tests, it missed measured formation enthalpies by 0.06 eV per atom and volumes by 1.7% on average. Its competing phases and elements may have used any of our builds. Put on one zero, their energies agreed within 0.13 meV per atom in nine of ten, but about one magnetic run in fifty ended in another state."}}, "run_times": {"relaxation_and_ground_state": ["The learned potential PET-MAD, first guess at the structure, which DFT may not use (10 atoms): 11 s on 4 vCPUs (AMD EPYC).", "r²SCAN+rVV10 single point (10 atoms, 36 k-points, spin-polarised): 18 s on 4 vCPUs (Intel Xeon).", "r²SCAN+rVV10 single point (10 atoms, 160 k-points): 7 s on 16 vCPUs (Intel Xeon).", "r²SCAN+rVV10 relaxation (10 atoms, 36 k-points, 7 steps): 15 s on 16 vCPUs (Intel Xeon).", "r²SCAN+rVV10 single point with band energies (10 atoms, 40 k-points, bands at 106 k-points): 9 s on 16 vCPUs (Intel Xeon).", "r²SCAN+rVV10 single point with band energies, 2 runs (10 atoms, 40 k-points): 11 s (bands at 8 k-points) and 20 s (bands at 16 k-points) on 4 vCPUs (Intel Xeon).", "Together these used 12 vCPU-minutes."]}}